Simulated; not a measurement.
{"formula": "Sr3PuRe2N8", "space_group": "P-3m1", "property": "magnetic ground state among collinear orders", "method": {"name": "r²SCAN", "program": "dft", "known_error": "On compounds of Ce, Yb and the actinides in our tests, it told rightly whether a magnet has a net moment or is an antiferromagnet in 29 of 41, and gave moments to 30 of 43 that have no magnetic order."}, "notes": ["The moments are spins alone, and a site's is that within a sphere whose radius is about 0.4 of its atom's shortest bond.", "A label such as N2 counts that element's sites, in the structure's order.", "The values with spin–orbit coupling rest on a further run, with no atom moved and the spins started along c. All the others leave it out. A small change in an actinide's spin doesn't show that the coupling matters little.", "A partly filled 5f shell has several states in r²SCAN, and a calculation can end in one that is up to 0.1 eV per atom above the lowest, with another gap and another ranking of the magnetic orders.", "The moments on plutonium are the spins alone, without the orbital moment, which opposes the spin and is usually as large or larger. The real moments on plutonium, and their order, may be quite different, or they may vanish.", "r²SCAN puts the filled 5f levels of plutonium too high and the empty ones too low, so the real gap may be much wider than r²SCAN's.", "The nearest spins form triangles, whose three spins can't all be opposed. So a non-collinear order, which this search leaves out, may be lower."], "caution": "Some of these results are doubtful; see the notes after them.", "values": {"magnetic_order": "antiferromagnetic", "kind_of_order_is_decided_in_this_method": true, "net_moment_μB_per_formula_unit": 0.0, "site_moments_μB": {"Pu": [3.49, -3.49], "N2": [0.04, -0.04]}, "with_spin_orbit": {"sizes_of_spin_moments_μB": {"Pu": 3.29}}, "without_it_on_the_same_k_points": {"sizes_of_spin_moments_μB": {"Pu": 3.49}}, "list_of_orders": [{"order": "the ground state's order (spins opposed in 2/3 of the Pu–Pu pairs at 5.98 Å and none at 7.47 Å)", "energy_meV_per_magnetic_atom": -3.5}, {"order": "spins opposed in 2/3 of the Pu–Pu pairs at 5.98 Å and all at 7.47 Å", "energy_meV_per_magnetic_atom": -2.9}, {"order": "parallel spins", "energy_meV_per_magnetic_atom": 0}, {"order": "spins opposed in none of the Pu–Pu pairs at 5.98 Å and all at 7.47 Å", "energy_meV_per_magnetic_atom": 0.1}]}, "structure": {"cell": {"a": 5.976, "c": 7.466}, "sites": [["Sr", "1a", 0, 0, 0], ["Sr", "2d", "1/3", "2/3", 0.337], ["Pu", "1b", 0, 0, 0.5], ["Re", "2d", "1/3", "2/3", 0.7831], ["N", "2d", "1/3", "2/3", 0.017], ["N", "6i", 0.1693, 0.8307, 0.6925]], "relaxed_in": "r²SCAN", "starting_structure": "a calculated one from the Alexandria database"}, "ground_state": {"method": "r²SCAN", "program": "dft", "energy_above_hull_meV_per_atom": 0}, "notes_on_the_results": {"notes": ["By their coarse meshes of k-points, the list's energies can be several meV off.", "Spins are opposed in 2/3 of the Pu–Pu pairs at 5.98 Å and in none at 7.47 Å. The spins form alternating (100) layers, 5.2 Å apart.", "This is the lowest state found from four collinear starts. The list's distances and energies, per Pu, are from rougher runs with fewer k-points, on the structure relaxed from parallel spins. With the full k-points, and relaxed only where that promised a gain, this state lies 3.3 meV per Pu below parallel spins. Relaxing this order promised next to no gain, so its structure is the one to which the parallel start relaxed."]}}